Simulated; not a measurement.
{"formula": "MnGa2MoO6", "space_group": "C2/c", "property": "band gap and magnetic moments under pressure", "method": {"name": "r²SCAN+U (U = 1.7 eV on Mn and 2.7 eV on Mo), from cells of slightly less and more volume with the shape and atoms relaxed, at 0 K", "program": "dft", "known_error": "In our tests of r²SCAN on nine mostly stiff crystals without moments, the gap's dE/d ln V was on average 1.0 eV from the measured one and its dE/dP 7 meV per GPa, though a soft crystal's error per GPa can be many times that, and those tests say nothing of a magnet's slopes."}, "notes": ["The remaining notes are on the crystal's structure and ground state.", "The gap in r²SCAN+U may be too narrow, but a U on Mo or W can also open a gap in a crystal that is really a metal.", "r²SCAN+U can choose the wrong magnetic order, or give one to a crystal that really has none."], "caution": "The crystal's structure or ground state is in some doubt; see the notes after the results.", "structure": {"cell": {"a": 9.718, "b": 9.221, "c": 5.307, "beta": 99.38}, "sites": [["Mn", "4e", 0, 0.086, 0.25], ["Ga", "8f", 0.1902, 0.407, 0.3017], ["Mo", "4e", 0, 0.7288, 0.25], ["O", "8f", 0.1081, 0.2613, 0.0984], ["O", "8f", 0.118, 0.1021, 0.6354], ["O", "8f", 0.1359, 0.4219, 0.623]], "relaxed_in": "r²SCAN+U (U = 1.7 eV on Mn and 2.7 eV on Mo)", "starting_structure": "a calculated one from the Alexandria database"}, "values": {"gap_slope_with_pressure_meV_per_GPa": -16.1, "gap_slope_with_log_volume_eV": 2.72, "least_direct_gap_slope_with_log_volume_eV": 2.48, "log_moment_slope_with_log_volume": 0.18, "hydrostatic_bulk_modulus_GPa": 169}, "ground_state": {"method": "r²SCAN+U", "program": "dft", "energy_above_hull_meV_per_atom": 56, "band_gap_eV": 1.44, "magnetic_order": "antiferromagnetic"}, "notes_on_the_results": {"notes": ["With 2% less and more volume (steps of 0.02 in ln V), and the shape and atoms relaxed, in the same magnetic order, the pressure changes by +3.51 and −3.23 GPa, which is a bulk modulus of 169 GPa. Each 1% of volume changes a by 0.33%, b by 0.40% and c by 0.27%, and the angles too.", "The r²SCAN+U gap changes by −56 meV when squeezed and by +53 meV when stretched, so dE/d ln V is 2.72 eV and dE/dP is −16.1 meV per GPa.", "The least direct gap changes by −54 meV when squeezed and by +46 meV when stretched, so its dE/d ln V is 2.48 eV and its dE/dP is −14.7 meV per GPa.", "The integral of the spin density's size, which is 0.69 μB per atom, changes by −0.36% when squeezed and by +0.36% when stretched, so d ln m/d ln V is 0.18.", "The remaining notes are on the crystal's structure and ground state.", "In rougher runs, whose k-points may differ, another magnetic order lies only 1.7 meV per Mn or Mo atom above the one that is given, and has a gap in r²SCAN+U that is about 0.4 eV narrower."]}, "run_times": {"this_property": ["r²SCAN+U relaxation in a fixed cell, 7 runs (20 atoms, 180 k-points, spin-polarised): from 45 s (3 steps) to 3.5 min (5 steps) on 16 vCPUs, summing to 11 min.", "r²SCAN+U single point with band energies, 3 runs (20 atoms, 180 k-points, bands at 61 k-points, spin-polarised): 48 to 68 s each on 16 vCPUs (Intel Xeon), summing to 3.0 min.", "Together these used 3.8 vCPU-hours."]}}